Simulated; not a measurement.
{"formula": "K2Zr(BO3)2", "space_group": "R-3m", "property": "point defect", "of": {"defect": "interstitial O"}, "method": {"name": "r²SCAN supercell at one k-point, searched from several starting structures in PBEsol, corrected for its size, and set against HSE06's band edges", "program": "VASP 6.6.1, with our DFT code for the band edges and the permittivity, and pydefect 0.10.1 for the correction"}, "notes": ["Charges from +2 to −2 were calculated, in a supercell of 66 atoms whose images lie 10.0 Å apart. There, at one mean-value k-point, away from Γ, VASP relaxed 17 defect structures with PBEsol, and then, with r²SCAN, the best at each charge that the defect held. A relaxation stops, often at its first step in the second functional, once it is predicted to gain under 4 meV more in the first or 8 meV in the second, and that gain is counted. One that runs out of steps may have up to 50 meV left. The size correction (after Kumagai and Oba) uses a static permittivity of 7.7 to 9.7 by axis.", "The remaining notes are on the crystal's structure and ground state.", "The gap in r²SCAN is typically 20 to 30% too narrow, by our tests."], "caution": "Some of these results are doubtful; see the notes after them.", "structure": {"cell": {"a": 5.297, "c": 17.456}, "sites": [["K", "6c", 0, 0, 0.21], ["Zr", "3a", 0, 0, 0], ["B", "6c", 0, 0, 0.404], ["O", "18h", 0.15, 0.85, 0.5955]], "relaxed_in": "r²SCAN", "starting_structure": "a measured one from the Crystallography Open Database"}, "values": {"host_band_gap_eV": 5.3, "stable_charges": [1, 0, -2], "transition_levels": [{"charges": "+1/0", "above_valence_band_eV": 0.21, "below_conduction_band_eV": 5.08}, {"charges": "0/-2", "above_valence_band_eV": 2.33, "below_conduction_band_eV": 2.96}], "formation_energy_with_fermi_level_at_valence_band_top_eV": {"+1": 2.67, "0": 2.88, "-1": 5.4, "-2": 7.55}, "formation_energy_with_fermi_level_in_mid_gap_eV": 2.25, "growth_for_these_energies": {"favours_the_defect": "most", "chemical_potentials_from_elements_at_0_K_eV": {"O": -1.1}, "in_equilibrium_with": ["O₂ gas at 1000 K and 1 bar"]}, "opposite_growth": {"chemical_potentials_from_elements_at_0_K_eV": {"O": -4.67}, "in_equilibrium_with": ["solid K₄B₂O₅ (structure by analogy)", "solid K₄Zr₅O₁₂ from the Materials Project", "solid ZrB₂ from the Materials Project"], "adds_to_formation_energy_eV": 3.57}, "unpaired_electrons": {"+1": 1, "0": 0, "-2": 0}}, "ground_state": {"method": "r²SCAN", "program": "our DFT code", "energy_above_hull_meV_per_atom": 0, "magnetic_order": "none"}, "notes_on_the_results": {"notes": ["Aligned by the mean electrostatic potential, HSE06's valence-band top lies 0.81 eV below r²SCAN's, and its conduction-band bottom 0.35 eV above r²SCAN's, whose gap is 4.13 eV with the supercell's settings. Unless it is said below, a deep level stays put while those edges move, so its depth changes by that edge's shift.", "The level (0/−2) takes more than one electron at once (negative U), and there the charge −1 lies 0.19 eV higher.", "At a charge of −2, it has 1 B at 1.42 Å and 1 Zr at 2.03 Å. At a charge of 0, it has 1 O at 1.46 Å. At a charge of +1, with one unpaired electron and 71% of the atoms' spin on three O, it has 1 O at 1.39 Å.", "From its element at 0 K, whatever else that would form, it costs 1.10 eV less.", "At a charge of 0 the defect can capture an electron from the conduction-band bottom, which frees 2.78 eV. Its luminescence isn't settled, since with the atoms held the charge of −1 didn't stay on the defect, so these numbers are only for information. The atoms then rearrange, by 19.4 amu^½ Å in mass-weighted distance, and give 3.11 eV to phonons, which is more than that, so it gives off no light. Of that relaxation, 0.17 eV is the correction for the cell's size, mostly for the ions' polarisation beyond it. The motion and its forces are only those within the cell. An atom moves by 1.5 Å or more, so that distance is too long if a like site lies nearer. By the forces that set off that motion, the phonons' mean energy is 10 meV, and so the Huang–Rhys factor is 304. The two states' parabolas cross 0.01 eV up, which is the classical barrier to capture without light. Any error in HSE06's gap passes into these energies. This capture is at the level (0/−1), 2.52 eV above the valence-band top and 2.78 eV below the conduction-band bottom. That isn't among the levels above, since the state at a charge of −1 misses being stable by 0.19 eV where it comes nearest. In that state, with one unpaired electron and 64% of the atoms' spin on one O, it has 1 B at 1.47 Å and 1 Zr at 2.26 Å.", "With the Fermi level at the valence-band top, the formation energy is 4.25 eV at a charge of +2. By these runs that charge is never stable, and in a larger cell the defect may not keep it.", "O₂ is taken as no richer than at 1000 K and 1 bar, and all else is at 0 K. With the Fermi level less than 1.52 eV below the conduction-band bottom its energy is below zero, so it would form until it had pushed the Fermi level back.", "The level (+1/0) lies inside r²SCAN's own valence band, and would leave the gap if it moved with that edge to HSE06's. By this method, the last hole at a charge of +1 is bound hardly more deeply, if at all, than one that traps itself in the perfect crystal, which gains 0.45 eV with its self-interaction avoided. So it may belong or pass to the host, and that charge may not be stable. Each charge's spin was chosen at a k-point that splits degenerate levels, and in PBEsol unless another came close there, so a higher one may be the true one. Only its likeliest places were calculated, so a lower one may have been missed. Only the nearest neighbours are listed, so longer bonds may be left out. HSE06 often makes so wide a gap too narrow, by a few tenths of an eV or, in the widest, by over 2 eV, so levels may lie further from one edge or both than is given, and one just inside the true gap may be missed. The edges' error also passes into the formation energies of charged states, and of those with a shallow or localised carrier."], "on_the_method": {"known_error": "This sort of defect wasn't checked systematically, but donors' levels deeper than 0.1 eV were 0.4 eV from measured ones on average, and anion vacancies' 0.6 eV; formation energies were 0.5 eV off for Schottky and Frenkel pairs, nearly all in halides, and a like calculation of neutral oxygen vacancies was 0.8 eV off."}}, "run_times": {"this_property": ["Our DFT code, r²SCAN single point (11 atoms, 108 k-points): 6 s on 4 vCPUs (Intel Xeon).", "Our DFT code, HSE06 single point with band energies (11 atoms, 50 k-points, bands at 1 k-point): 9 s on 16 vCPUs (AMD EPYC).", "Our DFT code, r²SCAN single point with band energies (11 atoms, 196 k-points, bands at 4 k-points): 6 s on 4 vCPUs (Intel Xeon).", "Our DFT code, r²SCAN DFPT Γ-point phonons, permittivity and Born charges with their ground state (11 atoms, 108 k-points, further k-points of its own for the field's response): 14 s on 16 vCPUs (Intel Xeon).", "pydefect, finite-size charge corrections, 18 runs: 2 to 3 s each on 4 vCPUs (AMD EPYC), summing to 39 s.", "Its runs, timed or not, include those on the perfect crystal, and any on an element, but not those behind its hull of competing phases."]}}